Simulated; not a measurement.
{"formula": "C9H5Cl3N2O", "space_group": "P2_1/c", "property": "orbital make-up of the electronic states", "method": {"name": "r²SCAN+rVV10, with Löwdin's projections of the states", "program": "our DFT code", "known_error": "In our tests on 61 crystals, our DFT code and VASP agreed within 0.05 eV on a centre and 1 point on a share nine times in ten, but another choice of orbitals often changes a share by 10 to 60% of itself, and typically moves a centre by 0.1 eV, or by 0.3 for an early metal's d and 0.7 for a metal's p."}, "notes": ["Our DFT code projects the states on free atoms' orbitals, made orthogonal by Löwdin's method, and our own script averages over energy, so counts and shares are approximate.", "A shell's centre is the mean energy of the middle 80% of its filled states, over all its element's atoms, and its marks are the means around their 10% and 90% points. Its count includes its share of the bonds, so a formally empty shell has one too.", "Energies are from the valence-band top, and states are counted down to −12 eV. A shell may have gaps between its marks, so its centre is a mean and needn't be a level. Weight in a distant band can pull a mark far out, and the centre too.", "The shares of the highest filled and the lowest empty state are means over any states that are degenerate with them. Those within 0.3 eV can differ, since a flatter band nearby can outweigh that state.", "The rest of the states lies in shells that aren't named, such as most elements' outer s, or in no orbital, as between the atoms.", "The remaining notes are on the crystal's structure and ground state.", "In a crystal of molecules, the gap in r²SCAN+rVV10 was typically 35 to 45% narrower than by G₀W₀ in our tests."], "caution": "Some of these results are doubtful; see the notes after them.", "structure": {"cell": {"a": 7.565, "b": 14.705, "c": 9.738, "beta": 114.05}, "sites": [["C", "4e", 0.0237, 0.1243, 0.1581], ["C", "4e", 0.0426, 0.6403, 0.5049], ["C", "4e", 0.1374, 0.0763, 0.3796], ["C", "4e", 0.233, 0.0133, 0.5038], ["C", "4e", 0.2629, 0.0279, 0.6542], ["C", "4e", 0.3042, 0.5679, 0.97], ["C", "4e", 0.3614, 0.5353, 0.2653], ["C", "4e", 0.4036, 0.6311, 0.0791], ["C", "4e", 0.433, 0.6135, 0.2269], ["H", "4e", 0.0043, 0.7085, 0.5268], ["H", "4e", 0.0152, 0.0885, 0.945], ["H", "4e", 0.2825, 0.5798, 0.8546], ["H", "4e", 0.3825, 0.5227, 0.3803], ["H", "4e", 0.4585, 0.6929, 0.0504], ["O", "4e", 0.0059, 0.192, 0.2434], ["N", "4e", 0.0826, 0.1597, 0.3918], ["N", "4e", 0.1017, 0.0518, 0.2338], ["Cl", "4e", 0.1817, 0.1242, 0.7116], ["Cl", "4e", 0.3024, 0.6317, 0.595], ["Cl", "4e", 0.4331, 0.1889, 0.1331]], "relaxed_in": "r²SCAN+rVV10", "starting_structure": "a measured one from the Crystallography Open Database"}, "values": {"filled_shells": {"C 2p": {"electrons_per_atom": 2.6, "centre_eV": -4.85, "lower_mark_eV": -9.2, "upper_mark_eV": -0.8}, "H 1s": {"electrons_per_atom": 0.7, "centre_eV": -5.47, "lower_mark_eV": -9.3, "upper_mark_eV": -2.8}, "O 2p": {"electrons_per_atom": 4.1, "centre_eV": -5.63, "lower_mark_eV": -10.3, "upper_mark_eV": -2.3}, "N 2p": {"electrons_per_atom": 3.4, "centre_eV": -3.51, "lower_mark_eV": -9.3, "upper_mark_eV": -1.1}, "Cl 3p": {"electrons_per_atom": 5.1, "centre_eV": -2.6, "lower_mark_eV": -5.8, "upper_mark_eV": -1.0}}, "shares_within_0.3_eV_of_the_valence_band_top_percent": {"C 2p": 62, "Cl 3p": 25, "N 2p": 10, "O 2p": 3, "the rest": 1}, "shares_within_0.3_eV_of_the_conduction_band_bottom_percent": {"C 2p": 58, "N 2p": 22, "O 2p": 9, "Cl 3p": 7, "the rest": 4}, "shares_of_the_highest_filled_state_percent": {"C 2p": 61, "Cl 3p": 21, "N 2p": 13, "O 2p": 4, "the rest": 1}, "shares_of_the_lowest_empty_state_percent": {"C 2p": 60, "N 2p": 22, "O 2p": 7, "Cl 3p": 6, "H 1s": 1, "the rest": 4}}, "ground_state": {"method": "r²SCAN+rVV10", "program": "our DFT code", "energy_above_hull_meV_per_atom": 330, "magnetic_order": "none"}, "notes_on_the_results": {"notes": ["What a shell has below the lowest energy that is counted, as in the 2s bands of N, O and F, is left out, so its count can be short. That limit may run through a band here, so the marks and centres of O 2p may depend on it.", "The remaining notes are on the crystal's structure and ground state.", "Its volume ends 7% smaller than in the measured structure from which it began. The calculation leaves out thermal and zero-point expansion."]}, "run_times": {"this_property": ["Our DFT code, r²SCAN+rVV10 single point with density of states (80 atoms, 36 k-points, 224-point k-mesh for the density of states): 9.9 min on 16 vCPUs (Intel Xeon)."]}}